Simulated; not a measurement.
{"subject": "Diffusion of one Cu adatom on monolayer 1T-SnS₂", "series": ["Adatoms on monolayer 1T-SnS₂, in which the adatom changes", "Cu adatoms on free-standing monolayers, in which the monolayer changes"], "substrate": "The cell has Sn₁₆S₃₂ and one adatom, in 14.62 × 14.62 Å at 60°, and is 18.4 Å high. The sheet is free-standing, with no atom held, and its unstrained r²SCAN+rVV10 lattice constant is 3.655 Å. The clean slab was relaxed in each semilocal method, also from one random shake, which found nothing lower by over 0.02 eV.", "method": {"r²SCAN+rVV10": "Plane-wave PAW in the DFT code, with a cutoff of 450 eV (the middle of a smooth one), 2 × 2 k-points centred on Γ, Gaussian smearing of 0.01 eV extrapolated to zero, and a dipole correction. Spin is collinear, with a free moment. Each site and saddle is converged to 0.03 eV/Å on DFT's own forces, and each saddle's DFT curvature along its path is negative or nearly zero, unless a doubt says otherwise. Forces had an SCF tolerance of 1e-6 eV an atom, which is looser than the default. Each energy had the default, and the program's search for lower electronic states.", "rev-vdW-DF2": "Converged in the same way at its own lattice constant (+0.8%), with a cutoff of 420 eV. Its points began at r²SCAN+rVV10's, and it had no search of its own for other sites or paths.", "PBEsol": "Converged in the same way at its own lattice constant (-0.3%), with a cutoff of 420 eV. Its points began at r²SCAN+rVV10's, and it had no search of its own for other sites or paths.", "HSE06+D3(BJ)": "Single points on r²SCAN+rVV10's structures, at 420 eV, with the search for lower electronic states. D3 has its published weights, under which its coefficients can jump along a path, so the barriers are HSE06's without it. Only each route's highest saddle was repeated.", "search": "The learned potential PET-MAD-S v1.6.0, corrected to this case's 12 r²SCAN+rVV10 points, proposed the structures. From 8 unlike places it found 2 sites and traced 2 paths between sites. Exchange with the surface's atoms isn't covered. Every energy here is DFT's, but which sites a saddle joins, and the stability of each point in other directions, rest on that corrected potential.", "left_out": "The energies have no zero-point or thermal part, and no spin–orbit coupling. The cell is neutral, and the surface has no defects but those named."}, "known_errors": ["Against 87 measured barriers on flat faces, mostly of metals, r²SCAN+rVV10's median error is 26% (0.08 eV), more often too high than too low, which misses our mark of 20%. Between cases that share an adatom or a substrate and differ by over 0.1 eV, it has the right order in 169 of 186 pairs, with a mean error of 47% of the mean difference. The measurements have errors too, and those of different laboratories sometimes differ severalfold. Only 9 of them aren't on metals (Ge(001), Si(001), TiO2(110), graphene), and there the median error is 31% (0.09 eV), or 26% in PBEsol.", "Against 26 measured adsorption energies of metal atoms, nearly all on metals, r²SCAN+rVV10's median error is 26% (0.53 eV; always guessing the measured median gives 15%), and it binds too strongly in 21. That misses our mark of 10%.", "A harder search from other starts, begun on another potential, was made for 10 random cases of this sort. It changed 1 of 8 barriers by over 0.03 eV (+0.03 eV), and 1 more had a value in only one of the searches. Rearranged structures are only met by chance, and it met one over 0.1 eV below the usual search's lowest in none of those cases. In one its lowest site was 0.4 eV (15%) higher.", "In 5 random cases on sheets, a wider cell changed barriers by a mean of 0.01 eV (2% of their mean size) and at most 0.02 eV, and adsorption energies by a mean of 0.03 eV (1% of their mean size) and at most 0.08 eV. In 1 case the larger cell gave no barrier."], "meanings": "An adsorption energy is from the clean slab and the free atom, and is negative where the atom binds. A barrier for hopping is the highest saddle on the lowest route that was found from the adatom's lowest site to a copy of it, less that site's energy. A structure counts as rearranged, and not as a site, if an atom of the slab has left its place, or if the adatom lies over 2 Å below where it would touch the slab from above (by covalent radii).", "doubts": ["Some of these results are doubtful; see the notes after them."], "energies_eV": {"barrier for hopping, in the easiest direction": {"r²SCAN+rVV10": 0.66, "rev-vdW-DF2": 0.556, "PBEsol": 0.545, "HSE06": 0.644}, "adsorption energy": {"r²SCAN+rVV10": -3.172, "rev-vdW-DF2": -2.93, "PBEsol": -3.353, "HSE06+D3(BJ)": -2.664}}, "agreement_between_methods": ["The barrier for hopping spans 0.115 eV among these 4 methods, or 19% of their mean size.", "The adsorption energy spans 0.689 eV among these 4 methods, or 23% of their mean size.", "They agree on the sign of each energy that more than one of them gives."], "rates_per_second": {"about": "At 25, 100, 250 and 400 °C, for crossing one copy of that saddle from the site that its barrier counts from, by transition-state theory with no tunnelling or recrossing. Every method takes r²SCAN+rVV10's prefactors, which treat the adatom alone, on a held slab, as a quantum harmonic oscillator. The prefactors haven't been checked against measurements, and an error of 0.1 eV in a barrier changes a rate 49-fold at 25 °C and 5.6-fold at 400 °C.", "hopping, in the easiest direction": {"prefactor": "7.7e12, 7.6e12, 7.5e12, 7.5e12 (from vibrations of 5.3, 5.3 and 5.3 THz at the site, and 2.9 and 7.0 THz across the saddle)", "r²SCAN+rVV10": "5.4e1, 9.3e3, 3.3e6, 8.6e7", "rev-vdW-DF2": "3.1e3, 2.4e5, 3.3e7, 5.2e8", "PBEsol": "4.7e3, 3.3e5, 4.2e7, 6.2e8", "HSE06": "1.0e2, 1.5e4, 4.7e6, 1.1e8", "fastest_over_slowest": "88, 36, 13, 7.3"}}, "routes_in_r²SCAN+rVV10": {"barrier for hopping, in the easiest direction": "Routes of this height span the whole plane. On the corrected potential one of them has 2 moves, of 2.3 and 2.3 Å, and advances by (-1.8, -3.2) Å."}, "sites_and_saddles_in_r²SCAN+rVV10": {"lowest site": {"nearest_neighbours_A": "3 S at 2.23, 1 Sn at 2.48", "height_over_the_clean_slab's_outermost_atom_A": 0.1, "most_displaced_atom_of_the_slab": "Sn, by 0.91 Å, with its neighbours 3 S at 2.47, 1 Cu at 2.48 Å", "adatom's_Bader_charge_e": 0.46, "adatom's_Hirshfeld_moment_muB": 0.17, "cell's_moment_muB": 1.0, "highest_filled_and_lowest_empty_level_at_the_sampled_k_points_from_the_vacuum_eV": {"r²SCAN+rVV10": [-5.51, -5.36], "HSE06+D3(BJ)": [-5.7, -5.13]}, "atoms_around_the_adatom_A": "Cu 0.00 0.00 0.00; S 1.93 1.11 -0.04; S 0.00 -2.23 -0.04; S -1.93 1.11 -0.04; Sn 0.00 0.00 -2.48; Sn 1.82 -3.18 -1.53; Sn -1.82 -3.18 -1.53; Sn -3.67 0.01 -1.53; Sn -1.84 3.17 -1.53; Sn 3.67 0.01 -1.53; Sn 1.84 3.17 -1.53; S 2.04 -1.18 -3.23; S -2.04 -1.18 -3.23; S 0.00 2.35 -3.23; S 3.64 -2.10 -0.08; S -3.64 -2.10 -0.08; S 0.00 4.20 -0.08"}, "saddle of the hop": {"energy_over_the_lowest_site_eV": 0.66, "place": "0.5 Å from the site above a chalcogen of the lower plane", "nearest_neighbours_A": "2 S at 2.16, 1 S at 2.55, 1 Sn at 2.73", "height_over_the_clean_slab's_outermost_atom_A": 0.7, "most_displaced_atom_of_the_slab": "S, by 0.26 Å", "adatom's_Bader_charge_e": 0.51, "adatom's_Hirshfeld_moment_muB": 0.0, "adatom's_rough_share_of_the_motion_along_the_path": 0.69, "atoms_around_the_adatom_A": "Cu 0.00 0.00 0.00; S 2.03 -0.46 -0.58; S -2.03 -0.46 -0.58; S 0.00 2.47 -0.63; Sn 0.00 -1.64 -2.18; Sn 1.88 1.57 -2.16; Sn -1.88 1.57 -2.16; S 0.00 0.49 -3.57; S 0.00 -3.71 -0.68"}, "other site 1": {"energy_over_the_lowest_site_eV": 0.465, "place": "the site above a chalcogen of the lower plane", "nearest_neighbours_A": "3 S at 2.26", "height_over_the_clean_slab's_outermost_atom_A": 0.98, "most_displaced_atom_of_the_slab": "Sn, by 0.08 Å", "adatom's_Bader_charge_e": 0.58, "adatom's_Hirshfeld_moment_muB": 0.0, "cell's_moment_muB": 0.47, "atoms_around_the_adatom_A": "Cu 0.00 0.00 0.00; S 1.78 -1.02 -0.96; S -1.77 -1.02 -0.96; S 0.00 2.05 -0.96; Sn 1.85 1.07 -2.52; Sn 0.00 -2.14 -2.52; Sn -1.85 1.07 -2.52; S 0.00 0.00 -3.95"}}, "clean_surface": {"band_edges_on_a_Γ_centred_3x3_mesh_from_the_vacuum_eV": {"r²SCAN+rVV10": [-7.12, -5.16], "HSE06+D3(BJ)": [-7.41, -4.94]}, "the_same_at_the_k_points_of_the_adatom's_runs,_which_can_miss_the_edges": {"r²SCAN+rVV10": [-7.12, -5.16], "HSE06+D3(BJ)": [-7.41, -4.94]}}, "free_atom": {"moment_muB": {"r²SCAN+rVV10": 1.0, "rev-vdW-DF2": 1.0, "PBEsol": 1.0, "HSE06+D3(BJ)": 1.0}}, "notes_on_the_results": {"doubts": ["In r²SCAN+rVV10 the saddle of the hop and other site 1 have partly filled or nearly touching levels, so the energy and moment there may depend on the cell and the k-mesh, and no polaron was sought.", "In HSE06+D3(BJ) the saddle of the hop has partly filled or nearly touching levels, so the energy and moment there may depend on the cell and the k-mesh, and no polaron was sought."]}, "run_times": ["r²SCAN+rVV10 scan of a sheet's lattice constant in the DFT code (3 atoms): 14 s on 8 vCPUs (AMD EPYC).", "r²SCAN+rVV10 relaxation of a clean slab (48 atoms): 58 s on 16 vCPUs (AMD EPYC).", "search for sites and paths on the learned potential PET-MAD-S v1.6.0 (49 atoms): 288 s on 8 vCPUs (AMD EPYC).", "r²SCAN+rVV10 single points that steer the search in the DFT code, 3 runs (49 atoms): 74 to 113 s each on 16 vCPUs (AMD EPYC, Intel Xeon 6975P-C, Intel Xeon Platinum 8488C).", "search for sites and paths on the learned potential PET-MAD-S v1.6.0, corrected to the DFT points so far, 2 runs (49 atoms): 122 to 170 s each on 8 vCPUs (AMD EPYC).", "r²SCAN+rVV10 points that settle a minimum, and its search for lower states, in the DFT code, 2 runs (49 atoms): 234 to 392 s each on 16 vCPUs (AMD EPYC, AMD EPYC 9755).", "r²SCAN+rVV10 points that settle a saddle, and its search for lower states, in the DFT code (49 atoms): 145 s on 16 vCPUs (AMD EPYC).", "r²SCAN+rVV10 single point of a clean slab, with the search for lower states, in the DFT code (48 atoms): 44 s on 16 vCPUs (AMD EPYC).", "r²SCAN+rVV10 states of a free atom in the DFT code (1 atoms): 31 s on 8 vCPUs (AMD EPYC).", "r²SCAN+rVV10 single point of a clean slab, for its band edges, in the DFT code (48 atoms): 8 s on one H200.", "r²SCAN+rVV10 single points for the adatom's vibrations in the DFT code, 2 runs (49 atoms): 185 to 383 s each on 16 vCPUs (Intel Xeon).", "rev-vdW-DF2 scan of a sheet's lattice constant in the DFT code (3 atoms): 21 s on 8 vCPUs (AMD EPYC).", "rev-vdW-DF2 relaxation of a clean slab, 2 runs (48 atoms): 14 to 67 s each on 16 vCPUs (AMD EPYC).", "rev-vdW-DF2 single point of a clean slab, with the search for lower states, in the DFT code (48 atoms): 38 s on 16 vCPUs (AMD EPYC).", "rev-vdW-DF2 states of a free atom in the DFT code (1 atoms): 23 s on 8 vCPUs (AMD EPYC).", "rev-vdW-DF2 points that settle a minimum, and its search for lower states, in the DFT code (49 atoms): 107 s on 16 vCPUs (AMD EPYC).", "rev-vdW-DF2 points that settle a saddle, and its search for lower states, in the DFT code (49 atoms): 192 s on 16 vCPUs (AMD EPYC).", "PBEsol scan of a sheet's lattice constant in the DFT code (3 atoms): 15 s on 8 vCPUs (AMD EPYC).", "PBEsol relaxation of a clean slab, 2 runs (48 atoms): 8 to 37 s each on 16 vCPUs (AMD EPYC).", "PBEsol single point of a clean slab, with the search for lower states, in the DFT code (48 atoms): 32 s on 16 vCPUs (AMD EPYC).", "PBEsol states of a free atom in the DFT code (1 atoms): 11 s on 8 vCPUs (AMD EPYC).", "PBEsol points that settle a minimum, and its search for lower states, in the DFT code (49 atoms): 191 s on 16 vCPUs (AMD EPYC 9755).", "PBEsol points that settle a saddle, and its search for lower states, in the DFT code (49 atoms): 107 s on 16 vCPUs (AMD EPYC).", "HSE06+D3(BJ) single point of a clean slab, with the search for lower states, in the DFT code (48 atoms): 22 s on one H200.", "HSE06+D3(BJ) states of a free atom in the DFT code (1 atoms): 22 s on 8 vCPUs (AMD EPYC).", "HSE06+D3(BJ) single point of a clean slab, for its band edges, in the DFT code (48 atoms): 8 s on one H200.", "HSE06+D3(BJ) single points, with the search for lower states, in the DFT code (49 atoms): 1,431 s on 32 vCPUs (AMD EPYC 9755)."]}